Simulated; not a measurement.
{"material": "amorphous Sb₃₆Ga₂₂Te₄₂", "family": "selector and phase-change alloys", "design": {"base": "Te", "second": "Ga", "second_percent": 22, "third": "Sb", "third_percent": 36, "fourth": null, "fourth_percent": 0}, "nominal_atomic_percent": {"Ga": 22.0, "Sb": 36.0, "Te": 42.0}, "method": "One cell of this glass, which learned potentials quenched from the melt and DFT then relaxed. One cell's values scatter about the glass's. The melts were cooled under a load, which was chosen to bring six trial glasses near their measured densities. So fast a quench leaves more disorder than a real glass has, and the composition may really crystallise or unmix. VASP then calculated the cells in r²SCAN+rVV10 at one k-point, without spin. A cell counts as relaxed if no force is over 0.15 eV/Å. A learned potential proposes how the ions follow a strain or a field, and directions in which it slides are pinned. That can leave one cell's modulus a fifth too high. The moduli are Voigt's averages, an upper bound. Neighbours are counted within 0.4 Å of the sum of their covalent radii but not across four-membered rings, and their means are over the atoms. The mean bond length averages each kind of bond's median. The formation energy is from the elements' crystals and molecules, whose runs had their own cutoff and k-meshes, with no correction. The electrons' responses are plain r²SCAN's. The spectrum is of independent electrons on a finer mesh, with the empty bands raised by HSE06's shift. Tauc's line is fitted where α is 100,000 to 400,000 per cm. The index is at 1550 nm, from that spectrum alone. The index leaves out the defects' absorption, below the Tauc gap or under 0.25 eV in r²SCAN. A nearly gapless cell's index can be a fifth from the others'.", "check_against_measurements": {"summary": "Against measurements on chalcogenide films and glasses, this method's mean error, and its root-mean-square error in a change, were: density 3% low and 4% (32 cases, and 1 with no value); Young's modulus 14% low and 20% (32 cases); index 7% high and 11% (18 cases); dielectric constant κ 4% high and 24% (8 cases, and 2 with no value); Tauc gap 22% low and 29% (27 cases). Over amorphous materials of all sorts, they were 1% high and 2% for 50 bond lengths, and 1% high and 13% for 53 coordination numbers. Between like materials the Tauc gap did no better than predicting no change. There were too few cases to judge dielectric constant κ. No formation energy or thermal conductivity was compared.", "properties": {"density": {"bar": "met", "least_change_taken_as_resolved": "10%"}, "Young's modulus": {"bar": "missed, with an error in a change of 20%, against a bar of 13% and 44% for predicting no change", "least_change_taken_as_resolved": "22%"}, "refractive index": {"bar": "missed, with an error in a change of 11%, against a bar of 3.5% and 22% for predicting no change", "least_change_taken_as_resolved": "13%"}, "mean bond length": {"bar": "missed, with an error in a change of 2.7% among films, against a bar of 2% and 22% for predicting no change", "least_change_taken_as_resolved": "4%"}, "mean coordination number": {"bar": "missed, with an error in a change of 13% (15% among films), against a bar of 10% and 69% for predicting no change", "least_change_taken_as_resolved": "17%"}}, "failed": {"Tauc gap, between like materials": "an error in a change of 29%, against a bar of 9% and 24% for predicting no change"}}, "atoms_in_the_cell": {"Ga": 22, "Sb": 36, "Te": 42}, "density_g_per_cm3": 5.588, "youngs_modulus_gpa": 26.124, "mean_coordination": 3.1, "mean_bond_length_angstrom": 2.77, "formation_energy_ev_per_atom": -0.106, "bulk_modulus_gpa": 17.625, "shear_modulus_gpa": 10.425, "failures": [], "structure_from_the_learned_potential": {"cubic_cell_side_angstrom": 14.825, "positions_angstrom": {"Ga": [[1.666, 12.859, 9.103], [12.611, 8.63, 13.232], [14.662, 6.975, 1.726], [6.22, 13.924, 8.046], [1.028, 13.801, 11.279], [10.159, 4.147, 7.017], [9.666, 13.054, 1.545], [3.486, 0.23, 13.273], [13.799, 4.872, 13.061], [0.333, 9.922, 3.773], [5.888, 10.448, 9.706], [11.271, 0.993, 9.162], [3.095, 9.608, 1.476], [9.888, 9.652, 10.319], [7.099, 13.709, 3.992], [11.597, 10.454, 1.92], [1.926, 7.732, 13.084], [7.588, 2.711, 9.523], [13.036, 14.177, 9.149], [4.177, 1.096, 10.291], [4.253, 0.46, 2.756], [7.793, 2.122, 1.222]], "Sb": [[4.276, 10.556, 3.7], [14.577, 6.702, 9.65], [10.39, 0.84, 13.208], [6.624, 5.224, 2.009], [0.082, 0.259, 0.26], [6.881, 3.076, 13.663], [13.287, 3.501, 4.235], [5.988, 5.792, 14.116], [12.008, 9.451, 6.989], [8.659, 6.819, 13.684], [12.616, 3.252, 9.753], [14.467, 9.596, 9.953], [1.411, 3.42, 3.334], [13.357, 1.194, 5.936], [4.286, 3.249, 6.755], [7.259, 12.644, 10.128], [2.256, 10.263, 8.932], [4.386, 7.052, 9.008], [9.301, 6.217, 1.624], [1.406, 2.866, 0.47], [9.331, 10.629, 6.384], [13.083, 13.749, 3.427], [8.174, 9.685, 13.793], [1.875, 7.106, 7.66], [9.721, 3.592, 13.411], [3.736, 10.86, 11.244], [4.363, 8.305, 12.292], [1.058, 13.466, 2.519], [8.083, 8.225, 7.44], [11.837, 7.412, 4.996], [4.259, 4.049, 3.907], [5.312, 9.259, 7.378], [8.912, 7.374, 4.794], [10.139, 3.448, 1.426], [4.083, 6.697, 4.965], [5.857, 5.638, 7.002]], "Te": [[14.382, 12.735, 7.454], [10.833, 10.517, 12.666], [2.306, 7.09, 0.801], [1.958, 13.056, 13.704], [9.168, 4.743, 9.346], [7.255, 1.4, 7.283], [9.71, 13.808, 3.989], [2.132, 0.865, 4.336], [5.236, 3.474, 10.316], [10.551, 1.491, 6.631], [12.21, 12.751, 0.74], [1.898, 1.558, 11.546], [0.632, 10.674, 1.278], [7.529, 8.643, 10.914], [14.636, 1.633, 8.507], [4.083, 1.8, 0.486], [5.923, 7.714, 3.103], [0.407, 7.34, 4.234], [12.772, 1.467, 2.094], [12.712, 10.791, 4.268], [8.943, 10.475, 1.845], [13.306, 13.434, 11.621], [1.288, 5.519, 11.834], [0.159, 9.714, 12.763], [11.104, 7.773, 9.036], [12.535, 5.258, 6.722], [13.626, 4.72, 0.86], [5.006, 10.005, 14.495], [5.657, 14.547, 11.985], [2.039, 11.344, 5.162], [6.557, 1.493, 3.621], [12.324, 8.13, 0.99], [8.148, 14.486, 14.794], [6.32, 12.292, 6.026], [1.661, 4.364, 7.028], [3.603, 14.566, 8.108], [8.657, 4.592, 4.917], [12.004, 6.43, 12.068], [9.792, 11.893, 8.866], [5.225, 12.864, 2.135], [13.25, 2.392, 12.371], [9.098, 0.675, 10.672]]}}, "structure_relaxed_by_dft": {"cubic_cell_side_angstrom": 14.964, "positions_angstrom": {"Ga": [[1.766, 13.038, 9.161], [12.73, 8.789, 13.334], [14.715, 7.102, 1.695], [6.418, 14.0, 8.154], [1.156, 13.973, 11.353], [10.124, 4.158, 6.988], [9.732, 13.151, 1.545], [3.668, 0.207, 13.336], [13.977, 4.993, 13.181], [0.219, 10.101, 3.847], [6.012, 10.562, 9.85], [11.423, 1.029, 9.276], [3.104, 9.712, 1.552], [10.058, 9.683, 10.287], [7.151, 13.847, 4.057], [11.709, 10.558, 1.925], [1.932, 7.844, 13.299], [7.756, 2.737, 9.639], [13.213, 14.332, 9.229], [4.314, 1.156, 10.319], [4.355, 0.442, 2.777], [8.022, 2.163, 1.394]], "Sb": [[4.274, 10.589, 3.82], [14.566, 7.0, 9.831], [10.658, 0.883, 13.376], [6.618, 5.146, 1.794], [0.246, 0.064, 0.172], [7.163, 3.11, 13.908], [13.432, 3.379, 4.177], [6.095, 5.82, 14.049], [12.079, 9.412, 6.956], [8.827, 6.782, 13.699], [12.775, 3.331, 9.761], [14.586, 9.937, 10.183], [1.371, 3.181, 3.267], [13.437, 1.129, 6.017], [3.726, 3.379, 6.783], [7.484, 12.709, 10.215], [2.28, 10.434, 9.187], [4.113, 7.242, 9.09], [9.248, 6.238, 1.574], [1.518, 2.702, 0.384], [9.364, 10.525, 6.309], [13.245, 13.954, 3.304], [8.334, 9.686, 13.767], [1.603, 7.445, 7.68], [10.022, 3.633, 13.831], [3.886, 10.994, 11.431], [4.38, 8.435, 12.515], [1.126, 13.52, 2.514], [7.942, 8.229, 7.438], [12.01, 7.451, 4.858], [3.966, 4.242, 4.027], [5.29, 9.392, 7.521], [8.661, 7.319, 4.805], [10.299, 3.539, 1.766], [4.03, 6.919, 5.068], [5.514, 5.559, 7.257]], "Te": [[14.587, 12.854, 7.544], [10.915, 10.651, 12.707], [2.273, 7.217, 0.937], [2.155, 13.137, 13.765], [9.375, 4.756, 9.403], [7.342, 1.408, 7.419], [9.778, 13.926, 3.977], [2.286, 0.763, 4.427], [5.386, 3.56, 10.345], [10.605, 1.486, 6.724], [12.306, 12.877, 0.732], [2.053, 1.584, 11.674], [0.647, 10.788, 1.34], [7.694, 8.714, 10.949], [14.811, 1.643, 8.505], [4.214, 1.755, 0.473], [6.177, 7.671, 3.314], [0.03, 7.454, 4.304], [12.979, 1.461, 1.901], [12.725, 10.953, 4.296], [9.074, 10.55, 1.777], [13.559, 13.649, 11.731], [1.302, 5.682, 11.95], [0.165, 9.879, 12.963], [11.42, 7.752, 9.123], [12.499, 5.263, 6.614], [13.91, 4.782, 0.843], [5.119, 9.928, 14.833], [5.805, 14.707, 11.996], [2.036, 11.309, 5.305], [6.594, 1.488, 3.707], [12.396, 8.239, 0.935], [8.342, 14.73, 14.944], [6.448, 12.389, 6.095], [1.265, 4.639, 7.301], [3.789, 14.639, 8.178], [8.433, 4.531, 5.01], [12.101, 6.544, 12.265], [9.894, 11.89, 8.769], [5.245, 12.942, 2.237], [13.399, 2.528, 12.39], [9.29, 0.775, 10.866]]}}, "run_times": ["melt and quench on a learned NEP in LAMMPS, and an anneal on PET-MAD-S 1.6, 6 runs (100 atoms): 1,023 to 1,091 s each on 4 vCPUs (AMD EPYC).", "r²SCAN+rVV10 relaxation in VASP, 6 runs (100 atoms): 489 to 2,038 s each on 16 vCPUs (AMD EPYC, Intel Xeon).", "r²SCAN response to a field in VASP, 4 runs (100 atoms): 3,253 to 4,536 s each on 16 vCPUs (AMD EPYC, Intel Xeon).", "r²SCAN+rVV10 force constants in VASP, 4 runs (100 atoms): 647 to 1,102 s each on 16 vCPUs (AMD EPYC).", "r²SCAN+rVV10 elastic constants in VASP, 6 runs (100 atoms): 855 to 1,816 s each on 16 vCPUs (AMD EPYC, Intel Xeon).", "HSE06 levels in VASP, 4 runs (100 atoms): 160 to 214 s each on 16 vCPUs (AMD EPYC, Intel Xeon).", "r²SCAN optical spectrum in VASP, 4 runs (100 atoms): 443 to 788 s each on 16 vCPUs (AMD EPYC, Intel Xeon)."]}